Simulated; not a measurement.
{"formula": "CeO2", "space_group": "Fm-3m", "property": "a dopant's or impurity's charge states, levels and formation energy", "of": {"defect": "Bi on Ce's site"}, "series": ["Guests on Ce's site in CeO2 (Fm-3m)", "Bi on Ce's site in different crystals"], "results": {"r²SCAN": {"method": {"name": "r²SCAN supercell at one k-point, searched from several starting structures in PBEsol, corrected for its size, and set against HSE06's band edges, with the energies of the states that are stable or nearly so from a larger supercell of 117 atoms", "program": "VASP 6.6.1 for the supercells and the alignment of the band edges, and our DFT code for the host's permittivities, gap in HSE06 and competing phases, with our own scripts for the search, the relaxations and the size correction", "known_error": "As it's run here, 16 levels of single donors were 0.12 eV from measured ones on average, or 39% of their mean depth. It gave no value for 4 more, which may be the harder ones. The tests of the method as it's run here weren't blind: the calculation, and our rules for which values count, were refined after results on those cases had been seen, though nothing was fitted to them. With earlier builds and no larger supercell, a blind test missed our pass mark on 20 donors, whose depths were 0.15 eV from measured ones on average (75% of the mean depth). Formation energies were checked only for 8 interstitial 3d metals in Si, and were 0.43 eV (16%) from measured ones on average, and mostly too low.", "formation_energies": "They are VASP's, all raised by 0.10 eV, which is our DFT code's difference from it on single points at a charge of −1, each with its own elements. That is because VASP's PAW files here are lighter."}, "values": {"host_band_gap_in_HSE06_eV": 3.63, "stable_charges": [1, -1], "further_charges_may_be_stable": true, "transition_levels": [{"charges": "+1/-1", "above_valence_band_eV": 1.35, "below_conduction_band_eV": 2.28}], "formation_energy_with_fermi_level_at_valence_band_top_eV": {"+1": 0.02, "0": 1.45, "-1": 2.72}, "formation_energy_with_fermi_level_in_mid_gap_eV": 0.9, "growth_for_these_energies": {"favours_the_defect": "most", "chemical_potentials_from_elements_at_0_K_eV": {"Bi": -1.56, "Ce": -8.97}, "in_equilibrium_with": ["O₂ gas at 1000 K and 1 bar", "solid Bi₂O₃ from the Materials Project"]}, "capture_of_a_carrier": {"charge_before": 1, "captures": "electron", "zero_phonon_line_eV": 2.19, "relaxation_energy_eV": 0.53, "mean_phonon_energy_meV": 56, "huang_rhys_factor": 9.5, "classical_barrier_to_nonradiative_capture_eV": 1.3, "emission_peak_if_radiative_eV": 1.66, "emission_width_at_300_K_eV": 0.46}}, "bader_charges": {"method": "Bader's partition of r²SCAN's density in our DFT code, on VASP's structures and spins, in units of e. They are usually much smaller than formal charges.", "by_the_cell's_charge": {"+1": {"guest": 2.54, "atom_that_it_replaces": 2.41, "nearest_neighbours": [{"element": "O", "count": 8, "mean_charge": -1.16, "in_the_perfect_crystal": -1.2}]}, "−1": {"guest": 2.06, "atom_that_it_replaces": 2.41, "nearest_neighbours": [{"element": "O", "count": 8, "mean_charge": -1.22, "in_the_perfect_crystal": -1.2}]}}}, "second_code": {"method": "Our DFT code repeated the stable states in r²SCAN as single points on VASP's structures and spins, with its own PAW files and its own energies of the elements. It then searched each for a lower electronic state, with the spin free and the atoms held. The structures, the band edges, any change in a larger supercell and any hydrogen-like estimate are taken from the first calculation, so those aren't checked.", "levels_above_valence_band": {"(+1/−1)": {"VASP_eV": 1.35, "dft_eV": 1.4, "difference_as_percent_of_the_gap": 1.2}}, "formation_energy_from_the_elements_in_mid_gap": {"VASP_eV": 8.22, "dft_eV": 8.32, "difference_as_percent": 1.2}, "search_by_charge": {"+1": "It found no state more than 0.05 eV lower.", "−1": "It found no state more than 0.05 eV lower."}}, "g0w0": {"method": "Our DFT code ran G₀W₀ from r²SCAN, without spin–orbit coupling, on the host's own cell, with a k-mesh of 4×4×4, and on the defect's closed shells, with the supercell's 60 sites and one k-point. A closed shell's quasiparticle gives the level with the atoms held, and our own code corrects that for the cell's size, taking its charge as a point. VASP's energy of the relaxation that follows is added where an electron leaves, and subtracted where one arrives. A level that takes several electrons at once is the mean of its steps. These levels weren't converged in the cell's size or checked against measurements, and a d or f level can depend strongly on the functional from which G₀W₀ starts.", "host's_gap_eV": 3.35, "levels": {"(+1/−1)": {"r²SCAN's_level_as_percent_of_HSE06's_gap": 37, "G₀W₀'s_level_above_its_valence_band_eV": 1.18, "as_percent_of_its_gap": 35, "steps": [{"from_charge": 1, "to_charge": 0, "G₀W₀'s_level_with_the_atoms_held_eV": 1.94, "r²SCAN's_relaxation_energy_eV": 0.53, "change_in_a_larger_supercell_eV": -0.04}, {"from_charge": -1, "to_charge": 0, "G₀W₀'s_level_with_the_atoms_held_eV": 0.61, "r²SCAN's_relaxation_energy_eV": 0.41, "change_in_a_larger_supercell_eV": -0.03}]}}}}, "HSE06": {"method": {"name": "HSE06 supercell at one k-point, with the atoms relaxed from where r²SCAN left them after a search in PBEsol, and also from where the other hybrid did, and corrected for its size, with r²SCAN's changes of energy in a larger supercell of 117 atoms", "program": "Our DFT code, after the semilocal runs in VASP 6.6.1, with our own scripts for the search, the relaxations and the size correction", "known_error": "As it's run here, 19 levels of single donors were 0.10 eV from measured ones on average, or 32% of their mean depth. It gave no value for 1 more, which may be the harder ones. The tests of the method as it's run here weren't blind: the calculation, and our rules for which values count, were refined after results on those cases had been seen, though nothing was fitted to them. With an earlier build of VASP, no larger supercell and the atoms held, a blind test missed our pass mark on 20 donors, whose depths were 0.13 eV from measured ones on average (59% of the mean depth)."}, "values": {"host_band_gap_eV": 3.63, "stable_charges": [1, -1], "transition_levels": [{"charges": "+1/-1", "above_valence_band_eV": 1.34, "below_conduction_band_eV": 2.29}]}, "second_code": {"method": "For a random sample, VASP repeated this study in HSE06 with its own PAW files, from the same structures of r²SCAN's, which it relaxed. It shares the host's gap, the step from the supercell's k-point to the valence-band top, the permittivity and r²SCAN's changes in a larger supercell. It tried only the spins that r²SCAN had, and made no search for a lower state.", "levels_above_valence_band": {"(+1/−1)": {"dft_eV": 1.34, "VASP_eV": 1.27, "difference_as_percent_of_the_gap": -1.8}}, "formation_energy_from_the_elements_in_mid_gap": {"dft_eV": 8.93, "VASP_eV": 8.91, "difference_as_percent": -0.2}}}, "DD-RSH-CAM": {"method": {"name": "DD-RSH-CAM supercell at one k-point, with the atoms relaxed from where r²SCAN left them after a search in PBEsol, and corrected for its size, with r²SCAN's changes of energy in a larger supercell of 117 atoms", "program": "Our DFT code, after the semilocal runs in VASP 6.6.1, with our own scripts for the search, the relaxations and the size correction", "known_error": "As it's run here, 20 levels of single donors were 0.15 eV from measured ones on average, or 50% of their mean depth, and mostly too deep. The tests of the method as it's run here weren't blind: the calculation, and our rules for which values count, were refined after results on those cases had been seen, though nothing was fitted to them. With an earlier build of VASP, no larger supercell and the atoms held, a blind test missed our pass mark on 17 donors, whose depths were 0.19 eV from measured ones on average (79% of the mean depth)."}, "values": {"host_band_gap_eV": 5.13, "stable_charges": [1, 0, -1], "transition_levels": [{"charges": "+1/0", "above_valence_band_eV": 1.64, "below_conduction_band_eV": 3.49}, {"charges": "0/-1", "above_valence_band_eV": 1.71, "below_conduction_band_eV": 3.42}], "capture_of_a_carrier": {"charge_before": 0, "captures": "electron", "zero_phonon_line_eV": 3.42, "relaxation_energy_eV": 1.07, "mean_phonon_energy_meV": 54, "huang_rhys_factor": 20.1, "classical_barrier_to_nonradiative_capture_eV": 1.28, "emission_peak_if_radiative_eV": 2.35, "emission_width_at_300_K_eV": 0.64}}, "second_code": {"method": "For a random sample, VASP repeated this study in DD-RSH-CAM with its own PAW files, from the same structures of r²SCAN's, which it relaxed. It shares the host's gap, the step from the supercell's k-point to the valence-band top, the permittivity and r²SCAN's changes in a larger supercell. It tried only the spins that r²SCAN had, and made no search for a lower state.", "levels_above_valence_band": {"(+1/0)": {"dft_eV": 1.64, "VASP_eV": 1.48, "difference_as_percent_of_the_gap": -3.1}, "(0/−1)": {"dft_eV": 1.71, "VASP_eV": 1.56, "difference_as_percent_of_the_gap": -3.1}}}}}, "agreement": "The functionals r²SCAN, HSE06 and DD-RSH-CAM agree that this defect can turn positive (a donor level) or negative (an acceptor level), but not on its charges: in r²SCAN and HSE06 it is stable at a charge of +1 and −1; in DD-RSH-CAM at +1, 0 and −1. A level counts here however deep it is, and needn't dope the crystal. Further charges may be stable in r²SCAN. The one level that can be compared is (+1/−1): r²SCAN and HSE06 put it 37% and 37% of the way up their gaps, and differ by under 1% of the gap. These results aren't independent: the hybrids start from r²SCAN's structures and spins, or from each other's, and try no other charge, and r²SCAN takes HSE06's band edges.", "formation_energy_from_the_elements_in_mid_gap": {"about": "The guest comes from its element at 0 K, and any atom that it replaces returns to its own, so no compound limits their chemical potentials. The Fermi level is in the middle of HSE06's gap, and each method has its own lowest charge there. The elements have r²SCAN's structures and magnetic orders in each method, but for weak moments and moves worth under 0.05 eV, and any change that r²SCAN found in a larger supercell is added in each. Unless it's noted otherwise, the r²SCAN and rev-vdW-DF2 values are VASP's, shifted by our DFT code's difference from it on single points in r²SCAN. The HSE06 value comes from the same code and supercells as its levels, with no dispersion forces. The rev-vdW-DF2 value comes from single points in VASP on r²SCAN's structures and spins, at each charge within 0.5 eV of the lowest in r²SCAN. HSE06's and rev-vdW-DF2's formation energies haven't been checked against measurements. HSE06's value rests on elemental Ce, and a hybrid is poorly suited to a metal with partly filled d bands.", "r²SCAN": {"program": "VASP, shifted towards our DFT code", "charge": -1, "energy_eV": 8.32}, "HSE06": {"program": "our DFT code", "charge": -1, "energy_eV": 8.93, "by_charge_with_fermi_level_at_valence_band_top_eV": {"+1": 8.07, "−1": 10.74}}, "rev-vdW-DF2": {"program": "VASP, shifted towards our DFT code", "charge": -1, "energy_eV": 7.63}, "agreement": {"on_the_sign": "they agree", "spread_eV": 1.3, "spread_as_percent_of_the_mean_size": 16}}, "explaining_quantities": {"about": "These are for the first supercell, and the charges that came out stable, except those whose energy is only an estimate. Each functional relaxes from the last one's structure, and stops once it's predicted to gain under 8 meV more (16 in r²SCAN, after its first step), so distances may be a few hundredths of an Å off its own minimum, or still the last one's. One k-point can split bonds that should be equal, by as much as 6% for a soft centre in a narrow gap, and so a splitting of that size doesn't show a real distortion. A guest's move off its site may be false too. Orbitals are Kohn–Sham ones at the supercell's one k-point, which misses the band edges, and count from that functional's own valence-band top with no correction for the cell's charge, so they aren't transition levels. The nearest atoms needn't all be bonded.", "host_band_edges_on_r²SCAN's_structure_with_the_mean_potentials_aligned": {"r²SCAN": {"valence_band_top_eV": 0.0, "conduction_band_bottom_eV": 2.16}, "HSE06": {"valence_band_top_eV": -0.56, "conduction_band_bottom_eV": 3.07}}, "host_static_permittivity_in_r²SCAN_principal_values": [28.2, 28.2, 28.2], "r²SCAN": {"moments_and_shares": "within VASP's atomic spheres", "nearest_atoms_of_the_replaced_atom_Å": {"O": [2.35, 2.35, 2.35, 2.35, 2.35, 2.35, 2.35, 2.35]}, "by_charge": {"+1": {"nearest_atoms_Å": {"O": [2.27, 2.27, 2.27, 2.27, 2.28, 2.28, 2.29, 2.29]}, "guest_off_its_site_Å": 0.01, "largest_move_of_a_host_atom_Å": 0.09, "the_cell's_moment_μB": 0, "highest_filled_orbital": {"eV": -0.1, "percent_on_the_guest": 1}, "lowest_empty_orbital": {"eV": 1.25, "percent_on_the_guest": 20}}, "-1": {"no_atom_moved_in_this_functional": true, "nearest_atoms_Å": {"O": [2.42, 2.42, 2.42, 2.43, 2.43, 2.43, 2.43, 2.44]}, "guest_off_its_site_Å": 0.01, "largest_move_of_a_host_atom_Å": 0.08, "the_cell's_moment_μB": 0, "highest_filled_orbital": {"eV": 0.48, "percent_on_the_guest": 15}, "lowest_empty_orbital": {"eV": 2.25, "percent_on_the_guest": 0}}}}, "HSE06": {"moments_and_shares": "Hirshfeld's and Voronoi's, in our DFT code", "nearest_atoms_of_the_replaced_atom_Å": {"O": [2.35, 2.35, 2.35, 2.35, 2.35, 2.35, 2.35, 2.35]}, "by_charge": {"+1": {"nearest_atoms_Å": {"O": [2.26, 2.26, 2.26, 2.26, 2.28, 2.28, 2.28, 2.28]}, "guest_off_its_site_Å": 0.0, "largest_move_of_a_host_atom_Å": 0.1, "the_cell's_moment_μB": 0, "highest_filled_orbital": {"eV": -0.08, "percent_on_the_guest": 1}, "lowest_empty_orbital": {"eV": 2.31, "percent_on_the_guest": 20}}, "-1": {"nearest_atoms_Å": {"O": [2.44, 2.44, 2.44, 2.44, 2.45, 2.45, 2.45, 2.45]}, "guest_off_its_site_Å": 0.0, "largest_move_of_a_host_atom_Å": 0.09, "the_cell's_moment_μB": 0, "highest_filled_orbital": {"eV": 0.64, "percent_on_the_guest": 14}, "lowest_empty_orbital": {"eV": 3.73, "percent_on_the_guest": 0}}}}, "DD-RSH-CAM": {"moments_and_shares": "Hirshfeld's and Voronoi's, in our DFT code", "nearest_atoms_of_the_replaced_atom_Å": {"O": [2.35, 2.35, 2.35, 2.35, 2.35, 2.35, 2.35, 2.35]}, "by_charge": {"+1": {"nearest_atoms_Å": {"O": [2.25, 2.25, 2.25, 2.26, 2.28, 2.28, 2.28, 2.28]}, "guest_off_its_site_Å": 0.0, "largest_move_of_a_host_atom_Å": 0.1, "the_cell's_moment_μB": 0, "highest_filled_orbital": {"eV": -0.06, "percent_on_the_guest": 1}, "lowest_empty_orbital": {"eV": 2.9, "percent_on_the_guest": 22}}, "0": {"nearest_atoms_Å": {"O": [2.2, 2.2, 2.21, 2.21, 2.58, 2.58, 2.59, 2.61]}, "guest_off_its_site_Å": 0.01, "largest_move_of_a_host_atom_Å": 0.25, "the_cell's_moment_μB": 1, "moment_on_the_guest_μB": 0.15, "highest_filled_orbital": {"eV": 1.14, "percent_on_the_guest": 21}, "lowest_empty_orbital": {"eV": 2.92, "percent_on_the_guest": 20}}, "-1": {"nearest_atoms_Å": {"O": [2.44, 2.44, 2.44, 2.44, 2.45, 2.45, 2.45, 2.46]}, "guest_off_its_site_Å": 0.01, "largest_move_of_a_host_atom_Å": 0.09, "the_cell's_moment_μB": 0, "highest_filled_orbital": {"eV": 0.81, "percent_on_the_guest": 16}, "lowest_empty_orbital": {"eV": 5.21, "percent_on_the_guest": 0}}}}}, "structure": {"host": {"relaxed_in": "r²SCAN", "relaxed_by": "our DFT code", "cell": {"a": 5.438}, "sites": [["Ce", "4a", 0, 0, 0], ["O", "8c", 0.25, 0.25, 0.25]], "starting_structure": "a measured one from the Crystallography Open Database"}, "defect_in_r²SCAN": {"supercell_vectors_Å": [[-2.719, 5.438, 8.156], [8.156, 5.438, 2.719], [-8.156, 5.438, -2.719]], "the_16_nearest_atoms_from_the_guest_by_charge_Å": {"+1": [["O", -1.3, -1.32, 1.31], ["O", -1.3, 1.32, -1.31], ["O", 1.31, 1.32, 1.3], ["O", 1.31, -1.31, -1.31], ["O", -1.31, 1.33, 1.32], ["O", -1.31, -1.32, -1.32], ["O", 1.32, -1.32, 1.31], ["O", 1.32, 1.32, -1.32], ["Ce", -2.72, 2.72, 0.01], ["Ce", -2.72, 0.0, 2.72], ["Ce", -2.72, -2.72, 0.0], ["Ce", 0.02, -2.72, 2.72], ["Ce", -2.72, 0.0, -2.72], ["Ce", 2.73, 0.0, 2.72], ["Ce", 0.0, 2.73, 2.72], ["Ce", 0.01, 2.72, -2.73]], "-1": [["O", 1.39, -1.39, -1.4], ["O", 1.4, 1.4, -1.4], ["O", -1.4, -1.4, -1.4], ["O", 1.4, -1.4, 1.41], ["O", 1.4, 1.4, 1.41], ["O", -1.41, -1.4, 1.41], ["O", -1.41, 1.41, -1.4], ["O", -1.41, 1.41, 1.41], ["Ce", 2.72, 0.0, -2.71], ["Ce", 2.71, -2.71, 0.01], ["Ce", 0.0, -2.72, -2.72], ["Ce", 2.71, 2.72, 0.01], ["Ce", -2.72, -2.72, 0.0], ["Ce", 0.0, 2.72, -2.71], ["Ce", -2.72, 0.0, -2.71], ["Ce", 2.71, 0.0, 2.72]]}}}, "notes": {"on all the methods": ["Charges from +1 to −1 were calculated, in a supercell of 60 atoms whose images lie 10.2 Å apart. There, at one mean-value k-point, away from Γ, VASP relaxed 24 defect structures with PBEsol, and then, with r²SCAN, the best at each charge that the defect held. A relaxation stops, often at its first step in the second functional, once it is predicted to gain under 4 meV more in the first or 8 meV in the second (16 after its first step), and that gain is counted. One that runs out of steps may have up to 50 meV left. The size correction (after Kumagai and Oba) uses a static permittivity of 28. Of the structures in PBEsol, 12 began from random distortions, at charges of +1, 0 and −1. Where PBEsol left other forms near the best there, the lowest few were relaxed in r²SCAN too. Last, at +1, three in PBEsol began with two of the host's O atoms joined. That stage found no clearly lower state that is counted.", "Spin–orbit coupling is left out, and could move a level in the 6p shell of Bi by half an eV or more, though hardly one in its 6s shell. Much of the conduction-band bottom lies on Ce, whose 4f levels r²SCAN misplaces, so the defect's levels are less sure than usual.", "Only the nearest neighbours are listed, so longer bonds may be left out.", "Every value leaves out spin–orbit coupling, which in r²SCAN narrows the host's gap by 0.07 eV (3%).", "The host was relaxed with its symmetry kept. On a coarser k-mesh that both codes took, VASP's gap with the supercell's PAW files differs from our DFT code's in HSE06 by −0.149 eV (−4.1%), and in DD-RSH-CAM by −0.248 eV (−4.8%). The conduction-band bottom is set by our DFT code's gap, so depths below it from VASP's cells would change by as much against VASP's own.", "DD-RSH-CAM's share of exact exchange comes from the electronic permittivity in r²SCAN, and wasn't made self-consistent. Fitted to the screening in the random-phase approximation on r²SCAN's bands, its inverse range is 1.46 Å⁻¹.", "The search can still miss a lower structure. In 91 settled defects of a random sample, twelve further random starting structures at each charge that they held lowered the least energy at some Fermi level by over 0.1 eV in 11, in r²SCAN's first supercell. The median of those falls was 0.4 eV (17% of the gap), and the largest 1.9 eV. Counting unstable charges too, 27 of 424 states fell by over 0.1 eV. This record's values include no such further random structures.", "To scale any error here, 0.1 eV is 2.8% of this crystal's gap in HSE06. The tests and other runs of ours that the methods' notes cite mostly used earlier builds of the programs."], "on r²SCAN": ["Aligned by the mean electrostatic potential, HSE06's valence-band top lies 0.56 eV below r²SCAN's, and its conduction-band bottom 0.91 eV above r²SCAN's, whose gap is 2.16 eV with the supercell's settings. Unless it is said below, a deep level stays put while those edges move, so its depth changes by that edge's shift.", "With r²SCAN, VASP also relaxed the states that are stable or nearly so in a larger supercell, of 117 atoms whose images lie 12.8 Å apart, and corrected them likewise. That changed their energies by +0.08 eV at +1, +0.04 eV at 0 and +0.01 eV at −1. The results include those changes, while the structures and the relaxation that follows a capture are the first cell's. Any other charge takes the change of the nearest one that was repeated. Counting from the valence-band top, the first cell alone gave (+1/−1) at 1.38 eV.", "The level (+1/−1) takes more than one electron at once, but there the charge 0 lies 0.08 eV higher, so near that a negative U isn't shown.", "At a charge of +1, it has 8 O at 2.28 Å, where Ce had 8 O at 2.35 Å. At a charge of −1, it has 8 O at 2.43 Å, where Ce had 8 O at 2.35 Å.", "At a charge of +1 the defect can capture an electron from the conduction-band bottom, which frees 2.19 eV. The atoms then move, by 1.1 amu^½ Å in mass-weighted distance, and give 0.53 eV to phonons, so the emission peaks at 1.66 eV. Of that relaxation, 0.18 eV is the correction for the cell's size, mostly for the ions' polarisation beyond it. The motion and its forces are only those within the cell. By the forces that set off that motion, the phonons' mean energy is 56 meV, and so the Huang–Rhys factor is 9.5. That makes the band 0.41 eV wide at half its height in the cold, and 0.46 eV at 300 K. The two states' parabolas cross 1.3 eV up, which is the classical barrier to capture without light. Any error in HSE06's gap passes into these energies. This capture is at the level (+1/0), 1.43 eV above the valence-band top and 2.19 eV below the conduction-band bottom. That isn't among the levels above, since the state at a charge of 0 misses being stable by 0.08 eV where it comes nearest. In that state, with one unpaired electron, it has 8 O at 2.35 Å, where Ce had 8 O at 2.35 Å. Stiff modes rule the phonons' mean energy, so the Huang–Rhys factor is a lower bound. The electron is taken from its band's edge, though by this method it first traps itself in this crystal, by 0.25 eV, which would lower the zero-phonon line by as much. In our tests of an earlier version of this method in GaN, emission peaks were 0.15 to 0.9 eV too low, or 4 to 26% of its gap.", "O₂ is taken as no richer than at 1000 K and 1 bar, and all else is at 0 K. With the Fermi level less than 0.91 eV below the conduction-band bottom its energy is below zero, so it would form until it had pushed the Fermi level back.", "HSE06 often makes so wide a gap too narrow, by a few tenths of an eV or, in the widest, by over 2 eV, so levels may lie further from one edge or both than is given, and one just inside the true gap may be missed. The edges' error also passes into the formation energies of charged states, and of those with a shallow or localised carrier.", "The chemical potentials rest on energies at 0 K in r²SCAN, by our DFT code, of the elements, the host and any competing phases, each relaxed within its symmetry and searched for lower magnetic states in small cells. Those phases were picked from lists of known and predicted crystals by earlier calculations and learned potentials' estimates, so one may have been missed. Unmeasured cells that seem to be only the host with a little of the guest weren't counted."], "on HSE06": ["Our DFT code then relaxed the perfect cell and five of the defect's structures in HSE06, on the same lattice. The perfect cell's atoms hardly moved. The valence-band top is the perfect cell's highest level, moved by HSE06's step from its k-point to the true top, and the gap of 3.6 eV is HSE06's by our DFT code.", "At each structure's end our DFT code searched for a lower electronic state, with the net spin free. The atoms were held in that search, so it can miss a state that is lower only once they have moved. For the states that count it found none more than 0.03 eV lower.", "At a charge of 0 the defect was also relaxed from the structure and spin that it has in DD-RSH-CAM, which gave the state that counts, whose gain on relaxing is from there.", "With r²SCAN, VASP also relaxed the states that are stable or nearly so in a larger supercell, of 117 atoms whose images lie 12.8 Å apart, and corrected them likewise. That changed their energies by +0.08 eV at +1, +0.04 eV at 0 and +0.01 eV at −1. HSE06 wasn't run in that cell, and its energies at those charges are given the same changes. Any other charge takes the change of the nearest one that was repeated.", "As the Fermi level rises through the gap, the defect's charge goes from +1 to −1. (+1/−1) lies 1.34 eV above the valence-band top and 2.29 eV below the conduction-band bottom. It takes more than one electron at once (negative U), and there the charge 0 lies 0.12 eV higher.", "Counting from the valence-band top, the study from r²SCAN's energies, in the same gap, has (+1/−1) at 1.35 eV.", "At a charge of +1, it has 8 O at 2.26 to 2.28 Å, where Ce had 8 O at 2.35 Å. At a charge of −1, it has 8 O at 2.44 Å, where Ce had 8 O at 2.35 Å.", "The defect's own relaxation in HSE06 gained 0.01 eV at +1, 0.08 eV at 0 and 0.01 eV at −1.", "The following capture's numbers are only for information, and aren't settled, since one of its two states isn't counted as stable. At a charge of +1 the defect can capture an electron from the conduction-band bottom, which frees 2.17 eV. The atoms then move, by 2.6 amu^½ Å in mass-weighted distance, and give 0.80 eV to phonons, so the emission peaks at 1.38 eV. Of that relaxation, 0.20 eV is the correction for the cell's size, mostly for the ions' polarisation beyond it. The motion and its forces are only those within the cell. By the forces that set off that motion, the phonons' mean energy is 59 meV, and so the Huang–Rhys factor is 14. That makes the band 0.51 eV wide at half its height in the cold, and 0.56 eV at 300 K. The two states' parabolas cross 0.60 eV up, which is the classical barrier to capture without light. Any error in HSE06's gap passes into these energies. This capture is at the level (+1/0), 1.46 eV above the valence-band top and 2.17 eV below the conduction-band bottom. That isn't among the levels above, since the state at a charge of 0 misses being stable by 0.12 eV where it comes nearest. In that state, with one unpaired electron and 78% of the atoms' spin on one Bi and four O, it has 8 O at 2.24 to 2.53 Å, where Ce had 8 O at 2.35 Å.", "HSE06 often makes so wide a gap too narrow, by a few tenths of an eV or, in the widest, by over 2 eV, so levels may lie further from one edge or both than is given, and one just inside the true gap may be missed."], "on DD-RSH-CAM": ["Our DFT code then relaxed the perfect cell and four of the defect's structures in DD-RSH-CAM, on the same lattice. The perfect cell's atoms hardly moved. The valence-band top is the perfect cell's highest level, moved by DD-RSH-CAM's step from its k-point to the true top, and the gap of 5.1 eV is DD-RSH-CAM's by our DFT code. DD-RSH-CAM's share of exact exchange falls from 100% at short range to 15% at long range, which is the inverse of the crystal's electronic permittivity, and is half way between at 0.3 Å. Where a band edge is made of f levels, DD-RSH-CAM's gap can be far too wide. In our tests of CeO₂ and ThO₂, whose f shells are empty, it is 5.0 and 7.3 eV, where HSE06 gives 3.6 and 6.1.", "At each structure's end our DFT code searched for a lower electronic state, with the net spin free. The atoms were held in that search, so it can miss a state that is lower only once they have moved. For the states that count it found none more than 0.03 eV lower.", "With r²SCAN, VASP also relaxed the states that are stable or nearly so in a larger supercell, of 117 atoms whose images lie 12.8 Å apart, and corrected them likewise. That changed their energies by +0.08 eV at +1, +0.04 eV at 0 and +0.01 eV at −1. DD-RSH-CAM wasn't run in that cell, and its energies at those charges are given the same changes. Any other charge takes the change of the nearest one that was repeated.", "As the Fermi level rises through the gap, the defect's charge goes from +1 to 0, then −1. (+1/0) lies 1.64 eV above the valence-band top and 3.49 eV below the conduction-band bottom. (0/−1) lies 1.71 eV above the valence-band top and 3.42 eV below the conduction-band bottom.", "Counting from the valence-band top, the study from r²SCAN's energies, in HSE06's gap of 3.6 eV, has (+1/−1) at 1.35 eV. That puts (+1/−1) 2.28 eV below HSE06's conduction-band bottom.", "At a charge of +1, it has 8 O at 2.25 to 2.28 Å, where Ce had 8 O at 2.35 Å. At a charge of 0, with one unpaired electron and 88% of the atoms' spin on four O and one Bi, it has 8 O at 2.20 to 2.61 Å, where Ce had 8 O at 2.35 Å. At a charge of −1, it has 8 O at 2.45 Å, where Ce had 8 O at 2.35 Å.", "The defect's own relaxation in DD-RSH-CAM gained 0.02 eV at +1, 0.98 eV at 0 and 0.03 eV at −1.", "At a charge of 0 the defect can capture an electron from the conduction-band bottom, which frees 3.42 eV. The atoms then move, by 3.8 amu^½ Å in mass-weighted distance, and give 1.07 eV to phonons, so the emission peaks at 2.35 eV. Of that relaxation, 0.27 eV is the correction for the cell's size, mostly for the ions' polarisation beyond it. The motion and its forces are only those within the cell. By the forces that set off that motion, the phonons' mean energy is 54 meV, and so the Huang–Rhys factor is 20. That makes the band 0.56 eV wide at half its height in the cold, and 0.64 eV at 300 K. The two states' parabolas cross 1.3 eV up, which is the classical barrier to capture without light. Any error in DD-RSH-CAM's gap passes into these energies. Stiff modes rule the phonons' mean energy, so the Huang–Rhys factor is a lower bound. This hybrid's light, as it's calculated here, wasn't checked against measurement.", "The charge 0 is stable by only 0.04 eV, which is within this method's error, so it may not be stable at all."]}, "run_times": ["HSE06 single point, with a search for lower states, in our DFT code, 2 runs (60 atoms): 368 to 410 s each on 8 vCPUs (AMD EPYC).", "HSE06 relaxation, with a search for lower states, in our DFT code, 7 runs (60 atoms): 157 to 6,508 s each on 8 vCPUs (AMD EPYC, Intel Xeon).", "HSE06 band edges of the host in our DFT code (3 atoms): 9 s on 16 vCPUs (AMD EPYC).", "DD-RSH-CAM single point, with a search for lower states, in our DFT code, 2 runs (60 atoms): 274 to 804 s each on 8 vCPUs (AMD EPYC).", "DD-RSH-CAM relaxation, with a search for lower states, in our DFT code, 6 runs (60 atoms): 226 to 5,559 s each on 8 vCPUs (AMD EPYC, Intel Xeon).", "DD-RSH-CAM band edges of the host in our DFT code (3 atoms): 10 s on 16 vCPUs (AMD EPYC).", "HSE06 single point of a reference in our DFT code, 2 runs (1 to 2 atoms): 25 to 30 s each on 8 vCPUs (AMD EPYC).", "r²SCAN single point, with a search for lower states, in our DFT code, 3 runs (60 atoms): 41 to 86 s each on 8 vCPUs (AMD EPYC, Intel Xeon).", "r²SCAN single point of a reference in our DFT code, 2 runs (1 to 2 atoms): 3 to 5 s each on 8 vCPUs (AMD EPYC).", "G₀W₀ of the host in our DFT code (3 atoms): 9 s on 16 vCPUs (AMD EPYC).", "G₀W₀ of a doped supercell in our DFT code, 2 runs (60 atoms): 63 to 184 s each on 16 vCPUs (Intel Xeon)."]}